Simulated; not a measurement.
{"formula": "Ba3MgSb2O9", "space_group": "P-3m1", "property": "band gap", "method": {"name": "HSE06, without phonons or spin–orbit coupling, but for the values that name the coupling", "program": "dft", "known_error": "In our tests on 31 oxides and halides of Zn, Cd, Ga, In, Ge, Sn or Sb, HSE06's gap was nearly always narrower than the measured one, by 0.55 eV on average."}, "notes": ["The change that spin–orbit coupling makes to the gap is from HSE06 made self-consistent with it."], "structure": {"cell": {"a": 5.775, "c": 7.094}, "sites": [["Ba", "1a", 0, 0, 0], ["Ba", "2d", "1/3", "2/3", 0.3423], ["Mg", "1b", 0, 0, 0.5], ["Sb", "2d", "1/3", "2/3", 0.8265], ["O", "3e", 0.5, 0, 0], ["O", "6i", 0.1706, 0.8294, 0.6763]], "relaxed_in": "r²SCAN", "starting_structure": "a calculated one from the Open Quantum Materials Database"}, "values": {"band_gap_eV": 2.44, "gap_type": "indirect", "valence_top_at": "A", "conduction_bottom_at": "Γ", "least_direct_gap_eV": 2.54, "least_direct_gap_at": "Γ", "band_gap_with_spin_orbit_eV": 2.43, "least_direct_gap_with_spin_orbit_eV": 2.5}, "ground_state": {"method": "r²SCAN", "program": "dft", "energy_above_hull_meV_per_atom": 7, "band_gap_eV": 1.5, "band_gap_with_spin_orbit_eV": 1.5, "magnetic_order": "none"}, "notes_on_the_results": {"notes": ["The remaining notes are on the crystal's structure and ground state.", "The crystal lies 7 meV per atom above another structure of this formula, a measured one (COD 4000604) in space group P6_3/mmc."]}, "run_times": {"this_property": ["HSE06 single point with band energies (15 atoms, 4×4×4 k-mesh, bands at 1 k-point): 28 s on 16 vCPUs (AMD EPYC).", "HSE06 single point (15 atoms, 18 k-points): 10 s on 16 vCPUs (AMD EPYC).", "HSE06+SOC single point (15 atoms, 18 k-points): 42 s on 16 vCPUs (AMD EPYC).", "Together these used 21 vCPU-minutes."]}}